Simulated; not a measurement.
{"formula": "C8H16Br4S4Sn", "space_group": "Cmcm", "property": "spin–orbit splittings at the band edges", "method": {"name": "r²SCAN with spin–orbit coupling", "program": "dft", "known_error": "In our tests on 11 semiconductors with no atom heavier than tellurium, r²SCAN's split-off energies were typically 5% under the measured ones (in Carrier and Wei, arXiv:cond-mat/0403409), while its gaps are usually too narrow, and its spin splittings have had only one test against measurement (Sakano et al., arXiv:1205.3005)."}, "notes": ["The bands, and so the gap, were made self-consistent with spin–orbit coupling, with no atom moved.", "The crystal has an inversion, which with time reversal keeps every level twofold, so no band's spins are split.", "Coordinates of k are in the reciprocal axes of the conventional cell.", "The remaining notes are on the crystal's structure and ground state.", "The gap in r²SCAN+rVV10 is typically 20 to 30% too narrow, by our tests."], "structure": {"cell": {"a": 10.409, "b": 8.248, "c": 19.644}, "sites": [["Sn", "4c", 0, 0.1783, 0.25], ["C", "16h", 0.134, 0.4029, 0.1046], ["C", "16h", 0.1769, 0.4467, 0.566], ["H", "16h", 0.0982, 0.3798, 0.5425], ["H", "16h", 0.1055, 0.3036, 0.0711], ["H", "16h", 0.2125, 0.3623, 0.1371], ["H", "16h", 0.2248, 0.3642, 0.6009], ["S", "8e", 0.2085, 0, 0], ["S", "8f", 0, 0.4414, 0.162], ["Br", "8f", 0, 0.017, 0.648], ["Br", "8g", 0.2484, 0.1958, 0.25]], "relaxed_in": "r²SCAN+rVV10", "starting_structure": "a measured one from the Crystallography Open Database"}, "values": {"r²SCAN_gap_without_the_coupling_eV": 1.65, "r²SCAN_gap_with_the_coupling_eV": 1.66, "valence_top_at": "zone-boundary point k = (1, 0, 0)", "conduction_bottom_at": "Γ", "valence_spin_splitting_meV": 0, "valence_spin_splitting_coefficient_α_eV_Å": 0, "conduction_spin_splitting_meV": 0, "conduction_spin_splitting_coefficient_α_eV_Å": 0}, "ground_state": {"method": "r²SCAN+rVV10", "program": "dft", "energy_above_hull_meV_per_atom": 46, "magnetic_order": "none"}, "notes_on_the_results": {"notes": ["Without the coupling, neither edge is a threefold level that lies clear of the other bands, so no split-off energy is given."]}, "run_times": {"this_property": ["r²SCAN single point, 2 runs (66 atoms): 12 s (16 k-points) and 17 s (48 k-points) on 16 vCPUs (AMD EPYC).", "r²SCAN single point with band energies, 2 runs (66 atoms, 16 k-points): 12 s (bands at 8 k-points) and 22 s (bands at 34 k-points) on 16 vCPUs (AMD EPYC).", "r²SCAN+SOC single point with band energies (66 atoms, 16 k-points, with a search for the band edges over many further k-points): 36 s on 16 vCPUs (AMD EPYC).", "Together these used 26 vCPU-minutes."]}}